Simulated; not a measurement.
{"formula": "Ga2S3", "space_group": "Cc", "property": "dielectric response", "method": {"name": "r²SCAN perturbation theory, at 0 K", "program": "dft", "known_error": "In our tests against measurements, in r²SCAN, electronic permittivities of main-group and closed-shell compounds were typically 4% too high (65 crystals), and static ones under 20 were 4% off (85, mostly measured at room temperature)."}, "notes": ["The indices and the reflectance, at normal incidence, hold well below the gap and above the vibrations, and the polarisability is by Clausius and Mossotti's relation. A single permittivity is a mean over directions, and the single index and the reflectance follow from the mean electronic permittivity. The principal indices are listed lowest first, and the birefringence is their spread.", "Tensors have x along a and y in the plane of a and b, and a Born tensor is that of the atom at its site's listed position, with a row for each direction of the field. An element's sites are numbered in the structure's order.", "The listed frequencies are harmonic, at Γ and transverse, with each degenerate set given once. Stability away from Γ wasn't calculated.", "The static permittivity is for a cell that keeps its shape, so it leaves out any part from a piezoelectric strain.", "The remaining notes are on the crystal's structure and ground state.", "The gap in r²SCAN is typically 20 to 30% too narrow, by our tests."], "structure": {"cell": {"a": 11.254, "b": 6.458, "c": 7.059, "beta": 121.07}, "sites": [["Ga", "4a", 0, 0.0664, 0], ["Ga", "4a", 0.1591, 0.4023, 0.4903], ["S", "4a", 0.0303, 0.4128, 0.1076], ["S", "4a", 0.2021, 0.0893, 0.6343], ["S", "4a", 0.3631, 0.413, 0.117]], "relaxed_in": "r²SCAN", "starting_structure": "a measured one from the Crystallography Open Database"}, "values": {"static_permittivity": 9.33, "electronic_permittivity": 5.47, "ionic_permittivity": 3.87, "refractive_index": 2.34, "principal_refractive_indices": [2.307, 2.339, 2.368], "birefringence": 0.06, "reflectance_below_the_gap": 0.161, "electronic_polarisability_Å3_per_formula_unit": 15.7, "static_permittivity_tensor": [[8.57, 0, -1.59], [0, 8.52, 0], [-1.59, 0, 10.9]], "electronic_permittivity_tensor": [[5.37, 0, -0.1], [0, 5.47, 0], [-0.1, 0, 5.56]], "born_charges_e": [{"site": "Ga1", "mean": 2.67, "tensor": [[2.59, 0.42, 0.03], [-0.61, 2.65, 0.3], [-0.29, 0.25, 2.76]]}, {"site": "Ga2", "mean": 2.65, "tensor": [[2.6, 0.55, -0.37], [-0.53, 2.62, 0.16], [-0.02, 0.47, 2.73]]}, {"site": "S1", "mean": -1.87, "tensor": [[-1.37, -0.6, 0.52], [-0.53, -2.11, -0.13], [0.39, -0.18, -2.11]]}, {"site": "S2", "mean": -1.61, "tensor": [[-1.51, -0.63, -0.11], [-0.55, -2.14, 0.07], [-0.12, -0.02, -1.17]]}, {"site": "S3", "mean": -1.84, "tensor": [[-2.3, 0.11, -0.06], [0.05, -1.01, 0.39], [0.04, 0.47, -2.21]]}], "infrared_active_frequencies_cm-1": [74, 82, 89, 100, 115, 115, 142, 146, 147, 158, 173, 226, 263, 275, 283, 304, 320, 326, 326, 329, 346, 348, 349, 384, 384, 405, 405], "permittivity_that_each_adds": [0.18, 0.02, 0.86, 0.11, 0.1, 0.03, 0.01, 0.18, 0.04, 0.13, 0.06, 0.07, 0.0, 0.15, 0.06, 0.7, 0.32, 0.13, 0.2, 0.05, 0.01, 0.17, 0.02, 0.0, 0.04, 0.17, 0.06], "other_optical_frequencies_cm-1": [], "highest_polar_longitudinal_frequency_cm-1": 432}, "measured": ["Measured on Ga2S3 (γ, F-43m): electronic permittivity 5.8 (298 K, infrared reflectivity).", "Measured: highest zone-centre phonon 411 cm⁻¹ (powder, infrared spectroscopy).", "Measured: highest zone-centre phonon 407 cm⁻¹ (powder, Raman scattering).", "Measured: size of the birefringence 0.0239 (β, monoclinic, single crystal).", "Measured on Ga2S3 (γ, F-43m): static permittivity 7.5 (298 K, infrared reflectivity).", "Measured on Ga2S3 (γ, F-43m): zone-centre LO phonon 10.8 THz (298 K, infrared reflectivity).", "Measured on Ga2S3 (γ, F-43m): zone-centre LO phonon 360 cm⁻¹ (298 K, infrared reflectivity)."], "ground_state": {"method": "r²SCAN", "program": "dft", "energy_above_hull_meV_per_atom": 0, "magnetic_order": "none"}, "notes_on_the_results": {"notes": ["Of the 3.87 that the ions add to the mean permittivity, 0.86 comes from the vibration at 89 cm⁻¹ (kinetic energy 70% S and 30% Ga), 0.70 from that at 304 cm⁻¹ (72% S and 28% Ga) and 0.32 from that at 320 cm⁻¹ (80% S and 20% Ga). The lowest vibration that adds 0.1 or more is at 74 cm⁻¹ (58% Ga and 42% S), and adds 0.18. The polar vibrations' mean frequency, weighted by what each adds and taken over inverse squares, is 138 cm⁻¹.", "The lowest optical vibration's kinetic energy is 58% Ga and 42% S, and the highest one's 80% S and 20% Ga."]}, "run_times": {"this_property": ["r²SCAN DFPT Γ-point phonons, permittivity and Born charges with their ground state (10 atoms, 72 k-points, 192-point k-mesh for the field's response in a reduced basis): 3.8 min on 16 vCPUs (AMD EPYC)."]}}